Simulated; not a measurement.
{"formula": "Mg4Pt2Ag3", "space_group": "C2/m", "property": "orbital make-up of the electronic states", "method": {"name": "r²SCAN, with Löwdin's projections of the states", "program": "our DFT code", "known_error": "In our tests on 61 crystals, our DFT code and VASP agreed within 0.05 eV on a centre and 1 point on a share nine times in ten, but another choice of orbitals often changes a share by 10 to 60% of itself, and typically moves a centre by 0.1 eV, or by 0.3 for an early metal's d and 0.7 for a metal's p."}, "notes": ["Our DFT code projects the states on free atoms' orbitals, made orthogonal by Löwdin's method, and our own script averages over energy, so counts and shares are approximate.", "A shell's centre is the mean energy of the middle 80% of its filled states, over all its element's atoms, and its marks are the means around their 10% and 90% points. Its count includes its share of the bonds, so a formally empty shell has one too.", "Energies are from the Fermi level, and states are counted down to −12 eV. A shell may have gaps between its marks, so its centre is a mean and needn't be a level. Weight in a distant band can pull a mark far out, and the centre too.", "Densities of states are of both spins, and are converged to about 5%, except beside narrow peaks and in dips. Those at the Fermi level are averaged over about 0.1 eV, so beside a steep edge they take in its tail.", "These states are calculated without spin–orbit coupling, which would split Pt 5d."], "caution": "Some of these results are doubtful; see the notes after them.", "structure": {"cell": {"a": 7.897, "b": 4.461, "c": 8.578, "beta": 91.63}, "sites": [["Mg", "4i", 0.0023, 0, 0.3204], ["Mg", "4i", 0.3338, 0, 0.1099], ["Pt", "4i", 0.3317, 0, 0.7851], ["Ag", "2a", 0, 0, 0], ["Ag", "4i", 0.3337, 0, 0.444]], "relaxed_in": "r²SCAN", "starting_structure": "a calculated one from the Alexandria database"}, "values": {"filled_shells": {"Pt 5d": {"electrons_per_atom": 9.5, "centre_eV": -3.06, "lower_mark_eV": -4.7, "upper_mark_eV": -2.1}, "Ag 4d": {"electrons_per_atom": 9.9, "centre_eV": -5.28, "lower_mark_eV": -6.1, "upper_mark_eV": -3.8}}, "states_at_the_fermi_level_per_eV_per_atom": 0.31, "mean_states_per_eV_per_atom_in_ranges_from_the_fermi_level": {"−1.5 to 0 eV": 0.28, "−0.3 to 0 eV": 0.32, "0 to 0.3 eV": 0.31, "0 to 1.5 eV": 0.27}, "shares_at_the_fermi_level_percent": {"Pt 5d": 14, "Ag 4d": 4, "the rest": 82}, "states_at_the_fermi_level_per_eV_per_atom_of_its_element": {"Pt 5d": 0.2, "Ag 4d": 0.037}}, "ground_state": {"method": "r²SCAN", "program": "our DFT code", "energy_above_hull_meV_per_atom": 48, "magnetic_order": "none"}, "notes_on_the_results": {"notes": ["Within 1.5 eV of the Fermi level the density of states, per eV and atom and averaged over about 0.1 eV, is highest (0.32) at −0.05 eV. Within 1.5 eV of the Fermi level it is lowest (0.21) at the upper end of that range.", "The rest of the states lies in shells that aren't named, such as most elements' outer s, or in no orbital, as between the atoms. At the Fermi level it is so large that the named shells are a poor description. Most metals' empty p shells aren't projected on, so their neighbours' counts and shares take in part of that weight."]}, "run_times": {"this_property": ["Our DFT code, r²SCAN single point with density of states (9 atoms, 324 k-points, 2,312-point k-mesh for the density of states): 35 s on 16 vCPUs (AMD EPYC)."]}}